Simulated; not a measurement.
{"formula": "SrCd2As2", "space_group": "P-3m1", "property": "lattice thermal conductivity", "of": {"temperature_K": 600}, "method": {"name": "the phonons' Boltzmann equation with three-phonon, four-phonon and isotope scattering, and wave-like tunnelling between branches, on forces from r²SCAN+rVV10", "program": "The DFT code, phono3py 4.13 and FourPhonon 1.3, with our own scripts for the force constants", "known_error": "In our tests near 300 K, some in PBEsol, crystals that were too anharmonic for this method or had imaginary modes came out at 0.3 to 4 times the measured value."}, "notes": ["The crystal is taken as perfectly ordered, and any mixing of its elements on one kind of site, as in a solid solution, would usually lower the conductivity, and greatly if their masses differ widely.", "Wavevectors q are in the reciprocal axes of the conventional cell."], "caution": "Some of these results are doubtful; see the notes after them.", "values": {"conductivity_W_per_m_K": null}, "structure": {"cell": {"a": 4.454, "c": 7.401}, "sites": [["Sr", "1a", 0, 0, 0], ["Cd", "2d", "1/3", "2/3", 0.3682], ["As", "2d", "1/3", "2/3", 0.7499]], "relaxed_in": "r²SCAN+rVV10", "starting_structure": "a calculated one from the Materials Project"}, "ground_state": {"method": "r²SCAN+rVV10", "program": "dft", "energy_above_hull_meV_per_atom": 0, "magnetic_order": "none"}, "notes_on_the_results": {"notes": ["The conductivity isn't settled, since in displacements as large as thermal motion's at 600 K the cubic forces are 31.8% of the harmonic ones, and we trust force constants of the lattice at rest only up to 30%. Its phonons' widths are on average 6.3% of their frequencies. The fitted force constants give no imaginary phonon.", "The solution itself came to 1.56 W/(m K), as a mean over directions. That and the figures below may be far off, and count as no values. In our tests, crystals that were too anharmonic mostly came out at 0.4 to 0.9 times their measured conductivities, but CuI at 4 times. The force constants were fitted to the forces in 114 randomly displaced supercells, with Born charges found by perturbation theory with r²SCAN.", "By direction, the solution came to 1.69 W/(m K) in the plane of a and b, and 1.30 along c.", "The heat capacity is 1.62 MJ/(m³ K). In displacements as large as classical thermal motion's, the cubic forces are 32% of the harmonic ones. The strongest bonds set that figure, which says little of a loosely held atom. Over all the modes, most of which carry little heat, the phonons' widths are on average 6.3% of their frequencies. Four-phonon collisions make 15% of the scattering of those that carry the heat.", "Half of the heat is carried by phonons below 40 cm⁻¹, and nine tenths below 77, in a spectrum that reaches 203. Half is carried by free paths of over 24 nm, in modes that hold 0.76% of the heat capacity. Half is carried by phonons that are faster than 2.1 km/s, and half by those that live longer than 10 ps. These medians follow whichever modes still carry the heat, so more scattering can raise them.", "By frequency, in steps of 20 cm⁻¹ from zero, the shares of the heat are 19, 32, 29, 10, 2 and 3%, with 4% above 120. By branch, counted from the lowest at each wavevector, the first 6 carry 27, 25, 32, 4, 4 and 1%, and the other 9 together 8%.", "These are the 8 modes with the largest shares of the heat on this mesh of 2,601 wavevectors, each with its number of equivalent wavevectors, its frequency, speed and lifetime, and their joint share: branch 3 at q = (1/17, 0, 0), ×6, 21 cm⁻¹, 4.2 km/s, 32 ps, 5.1%; branch 2 at q = (1/17, 0, 0), ×6, 12 cm⁻¹, 2.4 km/s, 66 ps, 3.4%; branch 3 at q = (0, 0, 1/9), ×2, 19 cm⁻¹, 3.7 km/s, 67 ps, 3.1%; branch 2 at q = (1/17, 0, 1/9), ×6, 16 cm⁻¹, 2.2 km/s, 67 ps, 2.8%; branch 3 at q = (0, 1/17, 1/9), ×6, 27 cm⁻¹, 3.7 km/s, 21 ps, 2.4%; branch 1 at q = (1/17, 0, 0), ×6, 11 cm⁻¹, 2.2 km/s, 48 ps, 2.2%; branch 3 at q = (1/17, 1/17, 1/9), ×12, 40 cm⁻¹, 3.8 km/s, 11 ps, 2.2%; branch 1 at q = (1/17, 0, 1/9), ×6, 16 cm⁻¹, 2.1 km/s, 59 ps, 2.2%. The modes nearest Γ also stand for the longer waves that the mesh misses, so their shares, and those of the lowest frequencies, depend on the mesh.", "It would be 18% higher without four-phonon scattering, the same with one isotope of each element, and 1% lower by relaxation times, which treat every collision as resisting the flow. Tunnelling between modes gives 8% of it, or 0.12 W/(m K), which is left out of the shares of the heat above. Our own correction for the longest sound waves, which phono3py's mesh samples poorly, gives 11% of the conductivity. In grains of 100 nm, whose walls scatter every phonon, it is 1.17 W/(m K), or 75% as much. That includes 0.12 W/(m K) of tunnelling, which was calculated again with the walls' scattering added to the modes' widths. Of the heat in those grains, tunnelling aside, half is carried below 45 cm⁻¹ and nine tenths below 102, and the lowest three branches carry 79%. With tunnelling, the conductivity within such a grain is 1.30 W/(m K) along a, 1.30 along b and 0.90 along c. Tunnelling isn't calculated again for the mean values without four-phonon scattering and with one isotope of each element, but is held at 0.12 W/(m K).", "By the fitted force constants, the lowest optical mode at Γ is 62 cm⁻¹, moving the atoms mostly perpendicular to c, with 67% of its kinetic energy on Cd and 33% on As; and the lowest mode of the waves that double the cell, at A, is 36 cm⁻¹, moving the atoms mostly perpendicular to c, with 42% of its kinetic energy on Cd, 34% on As and 24% on Sr. Under 40 cm⁻¹ the fit can be off by tens of cm⁻¹, and can hide a weak instability. A mode can be low because its atoms are heavy, so these shares needn't show which atom is held most loosely.", "At 600 K its phonons are strongly damped. Heat then also shifts their frequencies, which is left out, and can change the value by a third or more.", "A separate calculation of its harmonic spectrum, by frozen waves, found no imaginary mode at its own wavevectors.", "The remaining notes are on the crystal's structure and ground state.", "At its size, the gap in r²SCAN+rVV10 is typically 20 to 40% too narrow, by our tests, and can be under half the real one."]}, "run_times": {"this_property": ["Drawing of randomly displaced supercells: 1 s on 4 vCPUs (AMD EPYC).", "r²SCAN+rVV10 single point, 74 runs: from 7 s (25 atoms, 12 k-points) to 37 s (30 atoms, 16 k-points) on 16 vCPUs, summing to 15 min.", "r²SCAN+rVV10 single point, 44 runs: from 14 s (20 atoms, 2×2×2 k-mesh) to 26 s (20 atoms, 16 k-points) on 4 vCPUs (AMD EPYC), summing to 14 min.", "r²SCAN DFPT permittivity and Born charges with their ground state (5 atoms, 375 k-points, further k-points of its own for the field's response): 41 s on 4 vCPUs (Intel Xeon 6975P-C).", "phono3py and FourPhonon, phonon Boltzmann transport with three-phonon scattering and randomly sampled four-phonon processes, after a fit of force constants to given forces (5 atoms, 2,601 three-phonon q-points): 2.9 min on 16 vCPUs (AMD EPYC).", "Together these used 5.7 vCPU-hours."]}}